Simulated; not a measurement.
{"formula": "ZrTi2GaC", "space_group": "P4/mmm", "property": "magnetic ground state among collinear orders", "method": {"name": "r²SCAN", "program": "dft", "known_error": "On metals with no moment on V to Ni or in an f shell in our tests, it told rightly whether a magnet has a net moment or is an antiferromagnet in 4 of 7, gave moments to 7 of 18 that have no magnetic order, and made weak magnets' moments several times too large. Its competing phases and elements may have used any of our builds. Put on one zero, their energies agreed within 0.13 meV per atom in nine of ten, but about one magnetic run in fifty ended in another state."}, "notes": ["The moments are spins alone, and a site's is that within a sphere whose radius is about 0.4 of its atom's shortest bond."], "caution": "Some of these results are doubtful; see the notes after them.", "structure": {"cell": {"a": 4.157, "c": 4.532}, "sites": [["Zr", "1a", 0, 0, 0], ["Ti", "2e", 0, 0.5, 0.5], ["Ga", "1c", 0.5, 0.5, 0], ["C", "1b", 0, 0, 0.5]], "relaxed_in": "r²SCAN", "starting_structure": "a calculated one from the Alexandria database"}, "values": {"magnetic_order": "ferromagnetic", "kind_of_order_is_decided_in_this_method": true, "net_moment_μB_per_formula_unit": 1.0, "magnetisation_T": 0.15, "site_moments_μB": {"Zr": 0.08, "Ti": 0.26, "Ga": -0.04, "C": -0.04}, "spin_polarisation_at_fermi_level_percent": -10, "list_of_orders": [{"order": "parallel spins", "energy_meV_per_magnetic_atom": 0}, {"order": "spins opposed in half of the Ti–Ti pairs at 2.94 Å and half at 4.53 Å", "energy_meV_per_magnetic_atom": 5.2}, {"order": "spins opposed in all of the Ti–Ti pairs at 2.94 Å and none at 4.53 Å", "energy_meV_per_magnetic_atom": 9.6}, {"order": "spins opposed in none of the Ti–Ti pairs at 2.94 Å and all at 4.53 Å", "energy_meV_per_magnetic_atom": 10.2}]}, "ground_state": {"method": "r²SCAN", "program": "dft", "energy_above_hull_meV_per_atom": 96}, "notes_on_the_results": {"notes": ["By their coarse meshes of k-points, the list's energies can be several meV off.", "The polarisation is averaged over about 0.1 eV, and is negative since it favours the minority spin.", "DFT often gives a metal weak moments that the real one lacks, so this one's may not be real.", "This is the lowest state found from eight collinear starts. The list's distances and energies, per Ti, are from rougher runs with fewer k-points, on the structure relaxed from parallel spins. With the two compared states relaxed and with the full k-points, the best other state of short period (spins opposed in all of the pairs at 2.94 Å and none at 4.53 Å) lies 9.9 meV per Ti higher. An order that turns over less often, as with two layers up and two down, or unevenly, as with one spin in four, lies closer to parallel spins, at +5.0 meV per Ti with the full k-points, but isn't counted as the best other state. The list leaves out the state without moments, which lies at +18.1."]}}